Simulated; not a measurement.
{"formula": "NaCSO3Cl3·H2O", "space_group": "P2_1/c", "property": "Bader charges", "method": {"name": "r²SCAN+rVV10, with Bader's analysis of the density", "program": "our DFT code", "known_error": "In our tests on over 100 crystals, our DFT code's and VASP's mean charges of an element differed by 0.01 e in the median, and by about 0.3 e at most, in perchlorates, where our DFT code's match a calculation with all the electrons."}, "notes": ["Sites are numbered by element in the order of the structure's list, and are given only where an element's atoms differ by 0.05 e or more.", "A Bader charge is not an oxidation state: in a salt it's usually smaller, and in an alloy it also counts how the atoms share the space.", "Our own script averages the atoms' charges, and gives any maximum of the density on a bond between two like atoms of a non-metal or metalloid to those atoms.", "The remaining notes are on the crystal's structure and ground state.", "The gap in r²SCAN+rVV10 is typically 20 to 30% too narrow, by our tests."], "structure": {"cell": {"a": 12.31, "b": 5.778, "c": 10.454, "beta": 105.18}, "sites": [["Na", "4e", 0.0964, 0.0478, 0.2242], ["H", "4e", 0.1275, -0.012, 0.8138], ["H", "4e", 0.1165, 0.1429, 0.9315], ["C", "4e", 0.3221, 0.583, 0.0573], ["S", "4e", 0.1732, 0.5446, 0.0639], ["Cl", "4e", 0.342, 0.0776, 0.4198], ["Cl", "4e", 0.3461, 0.62, 0.5354], ["Cl", "4e", 0.4119, 0.0203, 0.7062], ["O", "4e", 0.0825, 0.1096, 0.8384], ["O", "4e", 0.107, 0.6187, 0.9345], ["O", "4e", 0.1638, 0.6912, 0.1735], ["O", "4e", 0.166, 0.2025, 0.5894]], "relaxed_in": "r²SCAN+rVV10", "starting_structure": "a measured one from the Crystallography Open Database"}, "values": {"mean_charges_e": {"Na": 0.9, "H": 0.62, "C": 0.29, "S": 3.49, "Cl": -0.15, "O": -1.37}, "charges_of_unlike_sites_e": {"O1": -1.26, "O2": -1.4, "O3": -1.41, "O4": -1.41}, "mean_basin_volumes_Å3": {"Na": 8.7, "H": 2.0, "C": 6.3, "S": 4.7, "Cl": 28.5, "O": 17.4}}, "ground_state": {"method": "r²SCAN+rVV10", "program": "our DFT code", "energy_above_hull_meV_per_atom": 138, "magnetic_order": "none"}, "notes_on_the_results": {"notes": ["The remaining notes are on the crystal's structure and ground state.", "Its volume ends 7% smaller than in the measured structure from which it began. The calculation leaves out thermal and zero-point expansion."]}, "run_times": {"this_property": ["Our DFT code, r²SCAN+rVV10 single point with Bader charges (48 atoms, 60 k-points): 38 s on 16 vCPUs (AMD EPYC)."]}}